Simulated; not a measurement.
{"formula": "Ti3Fe2Ru", "space_group": "P4/mmm", "property": "magnetic moments under pressure", "method": {"name": "r²SCAN, from cells of slightly less and more volume with the shape and atoms relaxed, at 0 K", "program": "dft", "known_error": "In our tests of r²SCAN on three strongly magnetic metals, the net moment's fall with pressure was within 12% of the measured one in two of them, but three times too small in YFe₂, and in 29 crystals whose d ln m/d ln V was 1 or more, another meta-GGA found no magnetic order in half, and typically differed by a factor of two in the rest."}, "notes": ["The remaining notes are on the crystal's structure and ground state.", "r²SCAN puts the magnetic metals Cr, Fe and Co too low in energy beside many of their compounds, so one that has been made can seem unstable, most of all where that element is among its competing phases.", "r²SCAN can give a metal moments that are too large, or that the real one lacks, and can choose the wrong order."], "caution": "The crystal's structure or ground state is in some doubt; see the notes after the results.", "structure": {"cell": {"a": 3.005, "c": 8.941}, "sites": [["Ti", "1a", 0, 0, 0], ["Ti", "2g", 0, 0, 0.3263], ["Fe", "2h", 0.5, 0.5, 0.164], ["Ru", "1d", 0.5, 0.5, 0.5]], "relaxed_in": "r²SCAN", "starting_structure": "a calculated one from the Alexandria database"}, "values": {"log_moment_slope_with_log_volume": 9.28, "hydrostatic_bulk_modulus_GPa": 164}, "ground_state": {"method": "r²SCAN", "program": "dft", "energy_above_hull_meV_per_atom": 15, "magnetic_order": "antiferromagnetic", "kind_of_order_is_decided_in_this_method": false}, "notes_on_the_results": {"notes": ["With 2% less and more volume (steps of 0.02 in ln V), and the shape and atoms relaxed, in the same magnetic order, the pressure changes by +3.46 and −3.10 GPa, which is a bulk modulus of 164 GPa. Each 1% of volume changes a by 0.35% and c by 0.30%.", "The integral of the spin density's size, which is 0.64 μB per atom, changes by −19.76% when squeezed and by +17.37% when stretched, so d ln m/d ln V is 9.28.", "The remaining notes are on the crystal's structure and ground state.", "The magnetic order is undecided, since the lowest states are too close to rank with confidence."]}, "run_times": {"this_property": ["r²SCAN relaxation in a fixed cell, 5 runs (12 atoms, 512 k-points, spin-polarised): from 27 s (3 steps) to 74 s (2 steps) on 16 vCPUs, summing to 4.0 min."]}}